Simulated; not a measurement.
{"formula": "V5Ru6Ir", "space_group": "Immm", "property": "relaxed structure and formation energy", "method": {"name": "r²SCAN", "program": "dft", "known_error": "On alloys and other crystals with few anions or none in our tests, it missed measured formation enthalpies by 0.05 eV per atom and volumes by 1.5% on average. Its competing phases and elements may have used any of our builds. Put on one zero, their energies agreed within 0.13 meV per atom in nine of ten, but about one magnetic run in fifty ended in another state."}, "notes": ["A learned potential took the relaxation's first steps, and DFT finished it. No distortion of lower symmetry was looked for, except any that an order of spins or orbitals brings, so the crystal may be unstable against one.", "The values with spin–orbit coupling rest on a further run, with no atom moved. All the others leave it out.", "The hull is built from a list of measured and predicted phases of these elements, in the same method. Most of those were relaxed by a learned potential and then loosely by DFT, which in a few left the potential's cell as it was.", "In our tests the cohesive energies of 22 transition metals missed by 0.4 eV per atom on average, and a compound carries its elements' errors in proportion.", "The states at the Fermi level are averaged over about 0.1 eV.", "A label such as V1 counts that element's sites, in the structure's order.", "The formation energy is relative to bcc V, hcp Ru and fcc Ir.", "Our list of phases has no other structure of this formula, so none was compared."], "values": {"formation_energy_eV_per_atom": -0.291, "energy_above_hull_meV_per_atom": 60, "cohesive_energy_eV_per_atom": 5.98, "band_gap_eV": 0.0, "states_at_fermi_level_per_eV_per_atom": 0.75, "unenhanced_sommerfeld_coefficient_mJ_per_K2_per_mol_of_atoms": 1.76, "density_g_per_cm3": 10.79, "volume_Å3_per_atom": 13.51, "magnetic_order": "none", "formation_energy_with_spin_orbit_eV_per_atom": -0.291, "band_gap_with_spin_orbit_eV": 0.0, "states_at_fermi_level_with_spin_orbit_per_eV_per_atom": 0.75, "dimensions_of_bonding": 3, "is_polar": false, "nearest_neighbours_Å": {"V–Ru": 2.47, "V–Ir": 2.65}, "neighbours": {"V1": "8 Ru (4 at 2.47 and 4 at 2.53 Å) and 4 V at 3.03 Å", "V2": "8 Ru (2 at 2.55, 4 at 2.73 and 2 at 2.75 Å), 2 Ir at 2.65 Å and 5 V (2 at 2.90, 2 at 3.35 and 1 at 3.42 Å)", "V3": "8 Ru (2 at 2.52, 4 at 2.53 and 2 at 2.67 Å) and 6 V (2 at 2.90, 2 at 3.03 and 2 at 3.35 Å)", "Ru1": "6 V (2 at 2.47, 2 at 2.55 and 2 at 2.67 Å), 2 Ir at 2.76 Å and 5 Ru (1 at 2.85 and 4 at 2.87 Å)", "Ru2": "7 V at 2.52 to 2.75 Å, 1 Ir at 2.73 Å and 5 Ru (2 at 2.84, 2 at 2.87 and 1 at 3.00 Å)", "Ir": "4 V at 2.65 Å and 8 Ru (4 at 2.73 and 4 at 2.76 Å) [cuboctahedron]"}, "lowest_mixture_of_other_formulas": [{"formula": "V3Ru5", "space_group": "Pbam", "share_of_atoms": 0.8, "formation_energy_eV_per_atom": -0.29, "structure_is_by_analogy": true}, {"formula": "VIr", "space_group": "Cmmm", "share_of_atoms": 0.133, "formation_energy_eV_per_atom": -0.605, "structure_is_from": "the Materials Project"}, {"formula": "V3Ir", "space_group": "Pm-3n", "share_of_atoms": 0.067, "formation_energy_eV_per_atom": -0.563, "structure_is_from": "the Materials Project"}], "energy_above_that_mixture_meV_per_atom": 60}, "structure": {"cell": {"a": 4.046, "b": 6.618, "c": 12.105}, "sites": [["V", "2a", 0, 0, 0], ["V", "4i", 0, 0, 0.3586], ["V", "4j", 0.5, 0, 0.1867], ["Ru", "4h", 0, 0.2848, 0.5], ["Ru", "8l", 0, 0.227, 0.1686], ["Ir", "2d", 0.5, 0, 0.5]], "relaxed_in": "r²SCAN", "before_relaxation": {"source": "a calculated one from the Alexandria database", "space_group": "Immm", "cell": {"a": 4.064, "b": 6.711, "c": 12.167}, "sites": [["V", "2a", 0, 0, 0], ["V", "4i", 0, 0, 0.3582], ["V", "4j", 0.5, 0, 0.1875], ["Ru", "4h", 0, 0.2842, 0.5], ["Ru", "8l", 0, 0.2279, 0.1683], ["Ir", "2d", 0.5, 0, 0.5]]}}, "notes_on_the_results": {"notes": ["No lower state came from starting with parallel or opposed spins."]}, "run_times": {"relaxation_and_ground_state": ["The learned potential PET-OMat, first guess at the structure, which DFT may not use (12 atoms): 7 s on 4 vCPUs (Intel Xeon).", "r²SCAN single point, 3 runs (12 atoms): from 16 s (300 k-points, light settings) to 39 s (540 k-points) on 4 vCPUs (Intel Xeon), summing to 81 s.", "r²SCAN single point, 9 runs (spin-polarised, light settings): from 6 s to 17 s (both of those: 12 atoms, 300 k-points) on 16 vCPUs (AMD EPYC), summing to 94 s.", "r²SCAN relaxation, 2 runs (12 atoms): 8 s (243 k-points, 6 steps) and 15 s (540 k-points, 5 steps) on 16 vCPUs (AMD EPYC).", "r²SCAN single point with band energies (12 atoms, 300 k-points, bands at 233 k-points): 11 s on 16 vCPUs (AMD EPYC).", "r²SCAN single point with density of states (12 atoms, 135 k-points, 1,080-point k-mesh for the density of states): 18 s on 16 vCPUs (Intel Xeon).", "r²SCAN+SOC single point with density of states (12 atoms, 135 k-points, 1,080-point k-mesh for the density of states): 60 s on 16 vCPUs (Intel Xeon).", "Together these used 61 vCPU-minutes."]}}